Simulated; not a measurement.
{"formula": "ZnTiV(PO4)3", "space_group": "Cc", "property": "relaxed structure and formation energy", "method": {"name": "r²SCAN+U (U = 1.4 eV on Ti and 1 eV on V)", "program": "dft", "known_error": "On oxides and halides with a U in our tests, it missed measured formation enthalpies by 0.03 eV per atom and volumes by 1% on average. Its competing phases and elements may have used any of our builds. Put on one zero, their energies agreed within 0.13 meV per atom in nine of ten, but about one magnetic run in fifty ended in another state."}, "notes": ["A learned potential took the relaxation's first steps, and DFT finished it. No distortion of lower symmetry was looked for, except any that an order of spins or orbitals brings, so the crystal may be unstable against one.", "The hull is built from a list of measured and predicted phases of these elements, in the same method. Most of those were relaxed by a learned potential and then loosely by DFT, which in a few left the potential's cell as it was.", "The energies of the metals with a U, and of O₂, F₂ and Cl₂, each have a shift that is fitted to measured formation enthalpies.", "A label such as P1 counts that element's sites, in the structure's order.", "The crystal's structure is within 0.1 Å of space group R3c.", "The formation energy is relative to hcp Zn, Ti's fitted energy, V's fitted energy, black P (measured enthalpies usually start from red P or else from white P, which lies higher) and O₂'s fitted energy.", "In our tests on oxides, the gap in r²SCAN with a U missed measured ones by 0.5 eV on average, and was about as often too wide as too narrow.", "r²SCAN+U can choose the wrong magnetic order, or give one to a crystal that really has none.", "With a U, an order of the d orbitals can distort a crystal far more than it really does."], "caution": "Some of these results are doubtful; see the notes after them.", "values": {"formation_energy_eV_per_atom": -2.587, "energy_above_hull_meV_per_atom": 16, "band_gap_eV": 1.32, "gap_is_direct": true, "least_direct_gap_eV": 1.32, "density_g_per_cm3": 3.43, "volume_Å3_per_atom": 12.06, "magnetic_order": "ferromagnetic", "kind_of_order_is_decided_in_this_method": false, "net_moment_μB_per_formula_unit": 2.0, "dimensions_of_bonding": 3, "is_polar": true, "nearest_neighbours_Å": {"P–O": 1.49, "Ti–O": 1.87, "V–O": 1.92, "Zn–O": 2.12}, "neighbours": {"Zn": "6 O at 2.12 to 2.19 Å", "Ti": "6 O at 1.87 to 2.06 Å [TiO₆ octahedron, angles 77 to 98°]", "V": "6 O at 1.92 to 2.05 Å [VO₆ octahedron, angles 80 to 98°]", "P1, P2 and P3": "4 O at 1.49 to 1.56 Å", "O1, O9 and O11": "1 P at 1.53 to 1.54 Å, 1 V at 2.01 to 2.05 Å and 1 Zn at 2.12 to 2.19 Å", "O2, O4 and O12": "1 P at 1.55 to 1.56 Å, 1 Ti at 2.04 to 2.06 Å and 1 Zn at 2.16 to 2.17 Å", "O3, O5 and O7": "1 P at 1.55 Å and 1 Ti at 1.87 Å (P–O–Ti 154 to 156°)", "O6, O8 and O10": "1 P at 1.49 to 1.51 Å and 1 V at 1.92 to 1.96 Å (P–O–V 153 to 155°)"}, "shortest_distances_of_other_pairs_Å": {"Zn–V": 2.88, "Zn–Ti": 3.0}, "lowest_mixture_of_other_formulas": [{"formula": "Zn3V4(PO4)6", "space_group": "P-1", "share_of_atoms": 0.514, "formation_energy_eV_per_atom": -2.454, "structure_is_from": "the Materials Project"}, {"formula": "Ti2O(PO4)2", "space_group": "C2/m", "share_of_atoms": 0.241, "formation_energy_eV_per_atom": -2.893, "structure_is_by_analogy": true}, {"formula": "TiP2O7", "space_group": "P2_1/c", "share_of_atoms": 0.185, "formation_energy_eV_per_atom": -2.761, "structure_is_by_analogy": true}, {"formula": "Zn3(PO4)2", "space_group": "C2/c", "share_of_atoms": 0.06, "formation_energy_eV_per_atom": -2.224, "structure_is_from": "the Materials Project"}], "energy_above_that_mixture_meV_per_atom": 16}, "structure": {"cell": {"a": 14.546, "b": 8.54, "c": 8.483, "beta": 124.5}, "sites": [["Zn", "4a", 0, 0.2484, 0], ["Ti", "4a", 0.1471, 0.2502, 0.857], ["V", "4a", 0.3618, 0.2479, 0.6433], ["P", "4a", 0.1075, 0.3984, 0.4582], ["P", "4a", 0.2533, 0.0444, 0.2479], ["P", "4a", 0.4013, 0.3964, 0.0458], ["O", "4a", 0.0188, 0.326, 0.2625], ["O", "4a", 0.0878, 0.4221, 0.9454], ["O", "4a", 0.0973, 0.3431, 0.6213], ["O", "4a", 0.1591, 0.1488, 0.088], ["O", "4a", 0.1949, 0.0608, 0.8143], ["O", "4a", 0.2193, 0.355, 0.5003], ["O", "4a", 0.2865, 0.3482, 0.002], ["O", "4a", 0.3074, 0.0542, 0.6746], ["O", "4a", 0.3446, 0.1489, 0.4075], ["O", "4a", 0.414, 0.339, 0.8928], ["O", "4a", 0.4191, 0.4248, 0.5619], ["O", "4a", 0.4876, 0.3225, 0.2447]], "relaxed_in": "r²SCAN+U (U = 1.4 eV on Ti and 1 eV on V)", "before_relaxation": {"source": "a calculated one from the Materials Project", "space_group": "R3c", "cell": {"a": 8.626, "c": 20.908}, "sites": [["Zn", "6a", 0, 0, 0], ["Ti", "6a", 0, 0, 0.1461], ["V", "6a", 0, 0, 0.3586], ["P", "18b", 0.0006, 0.2947, 0.2522], ["O", "18b", 0.0037, 0.1988, 0.3122], ["O", "18b", 0.0147, 0.1827, 0.9241], ["O", "18b", 0.1451, 0.4761, 0.858], ["O", "18b", 0.1719, 0.4834, 0.2443]]}}, "notes_on_the_results": {"notes": ["Another state ties with parallel spins, which are shown by convention.", "The lowest orders that were compared lie within 1 meV per magnetic atom of each other, so in this method the crystal would order only below about 10 K, if at all, unless other pairs of spins couple more strongly.", "The crystal's relaxation began in space group R3c with 36 atoms in the primitive cell, and didn't keep that symmetry.", "Through its 6 O, Zn shares faces with 1 Ti and 1 V, and corners with 6 P. Through its 6 O, Ti shares a face with 1 Zn, and corners with 6 P. Through its 6 O, V shares a face with 1 Zn, and corners with 6 P. Through its 4 O, each P shares corners with 2 Zn, 2 Ti and 2 V.", "No other structure of this formula was found to lie lower.", "The magnetic order is undecided, since the lowest states are too close to rank with confidence.", "The gap depends on the order: in r²SCAN+U and on the same k-points, another state, with opposed spins and no net moment, has a gap that is 0.09 eV wider.", "Occupations of the d shells' natural orbitals, out of 1 for each spin, with U = 1.4 eV on Ti and 1 eV on V: Ti, majority 0.27 × 2, 0.18, 0.17, 0.16 and minority 0.27 × 2, 0.17 × 2, 0.14; V, majority 0.98 × 2, 0.23, 0.21, 0.14 and minority 0.20, 0.19, 0.10, 0.08, 0.06.", "The electrons with a U may settle in several states, and this is the lowest that a search found in this cell. The orbitals with a U have less symmetry than the starting structure, and the atoms were free to follow.", "The band gap is direct, at the zone-boundary point k = (1, 0, 0). Both edges of the gap belong to the majority spin. Here k is in the reciprocal axes of the conventional cell."]}, "run_times": {"relaxation_and_ground_state": ["The learned potential PET-OMat, first guess at the structure, which DFT may not use (36 atoms): 12 s on 4 vCPUs (AMD EPYC).", "r²SCAN+U single point (36 atoms, 3×3×3 k-mesh, spin-polarised): 1.7 min on 4 vCPUs (AMD EPYC).", "r²SCAN+U search for the lowest filling of the orbitals, 3 runs (36 atoms, spin-polarised, light settings): from 36 s (6 k-points) to 13 min (9 k-points) on 4 vCPUs (AMD EPYC), summing to 17 min.", "r²SCAN+U single point, 4 runs (36 atoms): from 19 s (16 k-points, light settings) to 1.7 min (3×3×3 k-mesh, spin-polarised) on 4 vCPUs (AMD EPYC), summing to 4.6 min.", "r²SCAN+U single point, 15 runs (spin-polarised): from 13 s (36 atoms, 16 k-points, light settings) to 4.2 min (72 atoms, 64 k-points) on 16 vCPUs (AMD EPYC), summing to 12 min.", "r²SCAN+U relaxation, 6 runs (spin-polarised): from 45 s (36 atoms, 3×3×3 k-mesh, 6 steps) to 7.1 min (72 atoms, 64 k-points, 2 steps) on 16 vCPUs (AMD EPYC), summing to 13 min.", "r²SCAN+U single point with band energies, 3 runs (36 atoms, 128 k-points, spin-polarised): from 65 s (bands at 15 k-points) to 98 s (bands at 73 k-points) on 16 vCPUs (AMD EPYC), summing to 4.1 min.", "Together these used 9.3 vCPU-hours."]}}